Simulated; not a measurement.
{"material": "amorphous Hf₀.₆Sc₀.₄O₁.₃₁N₀.₃₃ on GaN", "family": "amorphous insulators on GaN and silicon carbide", "design": {"channel": "GaN", "host": "Hf", "guest": "Sc", "share": 0.4, "nitrogen": 0.2}, "what": "one periodic stack of amorphous Hf₀.₆Sc₀.₄O₁.₃₁N₀.₃₃ and GaN(0001), with two interfaces", "formula": "Ga120Hf25Sc17H18N135O62", "method": "Quenched from the melt with the learned potential PET-MAD, and partly relaxed in r²SCAN with the channel's inner planes held. The barriers use this stack's line-up, HSE06 edges for the channel, and dielectric-dependent PBE0 edges for the vibrating glass. The channel is two mirrored halves, whose backs are capped with hydrogen and face each other across a gap.", "check_against_measurements": {"summary": "Barriers for holes were compared with 18 photoemission values from three groups, mostly of simple oxides on GaN. A change of insulator within one group's values was 0.63 eV off, against 1.03 eV for predicting no change, but among the metal oxides alone it was hardly better than predicting no change. Barriers for electrons failed the same check (1.6 eV off, no better than no change), and oxynitrides, the interface's own dipole and the other properties are unchecked.", "properties": {"barrier for holes": {"bar": "missed, with an error in a change of 0.63 eV, where 0.5 was allowed and predicting no change gives 1.03", "least_change_taken_as_resolved": "0.65 eV"}}, "failed": {"barrier for electrons": "an error in a change of 1.63 eV, against a bar of 0.50 and 1.60 for predicting no change"}}, "known_limit": "Against 12 measured cases on GaN and SiC, ten of this method's conduction edges were within about 0.8 eV, as often high as low. MgO's was about 3 eV too low, and that of an oxide of Al and Ti 1.5 eV too high. So a change in the barrier for electrons between insulators was no better than predicting none.", "caveats": ["By our own rule, a cell is partly crystallised if its cations' strongest Bragg peak is over half a perfect crystal's. Glassy ones have 0.15 to 0.4 of it, and some lie between.", "The hybrid's gaps of these glasses can miss those of real films by about 2 eV either way. Silica's is 9.9 eV against a measured 8.9 (Afanas'ev and Stesmans, 2000), and MgO's barriers on GaN are 2.3 eV for holes and 0.1 for electrons, against a measured 1.2 and 2.8 (Supardan and colleagues, 2019)."], "against_photoemission": "This very pair wasn't compared. In the check's HfO₂ on GaN, the barrier for holes is 0.31 eV above the median of 2 series of measurements (whose values span 1.3 eV). Nitrogen moves the valence edge, and this design may miss by another amount.", "quench_ps": 13.8, "partly_crystallised": false, "strongest_bragg_peak_of_the_cations": 0.244, "barriers_ev": {"electrons": 1.057, "holes": 0.372}, "r2scan_gap_at_one_k_point_ev": 2.282, "largest_force_left_ev_angstrom": 0.137, "structure_from_learned_potential": {"lattice_angstrom": [[9.567, 5.524, 0.0], [-9.567, 5.524, 0.0], [0.0, 0.0, 44.409]], "sites_fractional": [["Ga", 0.0031, 0.5046, 0.6298], ["Ga", 0.1722, 0.8424, 0.6314], ["Ga", 0.0013, 0.0059, 0.6317], ["Ga", 0.1677, 0.3384, 0.6309], ["Ga", 0.3375, 0.673, 0.6317], ["Ga", 0.3356, 0.1709, 0.6318], ["Ga", 0.5028, 0.5068, 0.6303], ["Ga", 0.6704, 0.8386, 0.6338], ["Ga", 0.5017, 0.0031, 0.6316], ["Ga", 0.6689, 0.3366, 0.6294], ["Ga", 0.8334, 0.6716, 0.6311], ["Ga", 0.8364, 0.1708, 0.6323], ["N", 0.171, 0.6735, 0.6175], ["N", 0.3374, 0.0056, 0.6169], ["N", 0.1689, 0.1719, 0.6173], ["N", 0.3345, 0.5046, 0.6172], ["N", 0.5041, 0.838, 0.6176], ["N", 0.5013, 0.3387, 0.6167], ["N", 0.6688, 0.6728, 0.6171], ["N", 0.8343, 0.0035, 0.6172], ["N", 0.6685, 0.1682, 0.617], ["N", 0.8359, 0.5055, 0.6169], ["N", 0.0026, 0.8386, 0.6179], ["N", 0.0016, 0.3373, 0.6167], ["Ga", 0.1677, 0.668, 0.5733], ["Ga", 0.3343, 0.0008, 0.5731], ["Ga", 0.1669, 0.1672, 0.5733], ["Ga", 0.3333, 0.5006, 0.5731], ["Ga", 0.5011, 0.8341, 0.5736], ["Ga", 0.4995, 0.3337, 0.573], ["Ga", 0.667, 0.668, 0.5732], ["Ga", 0.8331, 1.0, 0.5736], ["Ga", 0.6671, 0.1661, 0.5731], ["Ga", 0.8336, 0.5008, 0.5729], ["Ga", 0.0005, 0.8343, 0.5735], ["Ga", 0.9999, 0.3331, 0.5729], ["N", 0.0, 0.5, 0.5589], ["N", 0.1667, 0.8333, 0.5589], ["N", 0.0, 0.0, 0.5589], ["N", 0.1667, 0.3333, 0.5589], ["N", 0.3333, 0.6667, 0.5589], ["N", 0.3333, 0.1667, 0.5589], ["N", 0.5, 0.5, 0.5589], ["N", 0.6667, 0.8333, 0.5589], ["N", 0.5, 0.0, 0.5589], ["N", 0.6667, 0.3333, 0.5589], ["N", 0.8333, 0.6667, 0.5589], ["N", 0.8333, 0.1667, 0.5589], ["Ga", 0.0, 0.5, 0.5148], ["Ga", 0.1667, 0.8333, 0.5148], ["Ga", 0.0, 0.0, 0.5148], ["Ga", 0.1667, 0.3333, 0.5148], ["Ga", 0.3333, 0.6667, 0.5148], ["Ga", 0.3333, 0.1667, 0.5148], ["Ga", 0.5, 0.5, 0.5148], ["Ga", 0.6667, 0.8333, 0.5148], ["Ga", 0.5, 0.0, 0.5148], ["Ga", 0.6667, 0.3333, 0.5148], ["Ga", 0.8333, 0.6667, 0.5148], ["Ga", 0.8333, 0.1667, 0.5148], ["N", 0.1667, 0.6667, 0.5004], ["N", 0.3333, 1.0, 0.5004], ["N", 0.1667, 0.1667, 0.5004], ["N", 0.3333, 0.5, 0.5004], ["N", 0.5, 0.8333, 0.5004], ["N", 0.5, 0.3333, 0.5004], ["N", 0.6667, 0.6667, 0.5004], ["N", 0.8333, 1.0, 0.5004], ["N", 0.6667, 0.1667, 0.5004], ["N", 0.8333, 0.5, 0.5004], ["N", 0.0, 0.8333, 0.5004], ["N", 1.0, 0.3333, 0.5004], ["Ga", 0.1667, 0.6667, 0.4563], ["Ga", 0.3333, 1.0, 0.4563], ["Ga", 0.1667, 0.1667, 0.4563], ["Ga", 0.3333, 0.5, 0.4563], ["Ga", 0.5, 0.8333, 0.4563], ["Ga", 0.5, 0.3333, 0.4563], ["Ga", 0.6667, 0.6667, 0.4563], ["Ga", 0.8333, 1.0, 0.4563], ["Ga", 0.6667, 0.1667, 0.4563], ["Ga", 0.8333, 0.5, 0.4563], ["Ga", 0.0, 0.8333, 0.4563], ["Ga", 1.0, 0.3333, 0.4563], ["N", 0.0, 0.5, 0.4419], ["N", 0.1667, 0.8333, 0.4419], ["N", 0.0, 0.0, 0.4419], ["N", 0.1667, 0.3333, 0.4419], ["N", 0.3333, 0.6667, 0.4419], ["N", 0.3333, 0.1667, 0.4419], ["N", 0.5, 0.5, 0.4419], ["N", 0.6667, 0.8333, 0.4419], ["N", 0.5, 0.0, 0.4419], ["N", 0.6667, 0.3333, 0.4419], ["N", 0.8333, 0.6667, 0.4419], ["N", 0.8333, 0.1667, 0.4419], ["Ga", 0.0, 0.5, 0.3979], ["Ga", 0.1667, 0.8333, 0.3979], ["Ga", 0.0, 0.0, 0.3979], ["Ga", 0.1667, 0.3333, 0.3979], ["Ga", 0.3333, 0.6667, 0.3979], ["Ga", 0.3333, 0.1667, 0.3979], ["Ga", 0.5, 0.5, 0.3979], ["Ga", 0.6667, 0.8333, 0.3979], ["Ga", 0.5, 0.0, 0.3979], ["Ga", 0.6667, 0.3333, 0.3979], ["Ga", 0.8333, 0.6667, 0.3979], ["Ga", 0.8333, 0.1667, 0.3979], ["N", 0.1667, 0.6667, 0.3835], ["N", 0.3333, 1.0, 0.3835], ["N", 0.1667, 0.1667, 0.3835], ["N", 0.3333, 0.5, 0.3835], ["N", 0.5, 0.8333, 0.3835], ["N", 0.5, 0.3333, 0.3835], ["N", 0.6667, 0.6667, 0.3835], ["N", 0.8333, 1.0, 0.3835], ["N", 0.6667, 0.1667, 0.3835], ["N", 0.8333, 0.5, 0.3835], ["N", 0.0, 0.8333, 0.3835], ["N", 1.0, 0.3333, 0.3835], ["H", 0.3333, 1.0, 0.3605], ["H", 0.1667, 0.1667, 0.3605], ["H", 0.3333, 0.5, 0.3605], ["H", 0.5, 0.8333, 0.3605], ["H", 0.6667, 0.6667, 0.3605], ["H", 0.6667, 0.1667, 0.3605], ["H", 0.8333, 0.5, 0.3605], ["H", 0.0, 0.8333, 0.3605], ["H", 1.0, 0.3333, 0.3605], ["Ga", 0.0009, 0.5013, 0.0013], ["Ga", 0.1617, 0.834, 0.0017], ["Ga", 0.9995, 0.0035, 0.9973], ["Ga", 0.1646, 0.3331, 0.0008], ["Ga", 0.3373, 0.6709, 0.0003], ["Ga", 0.3339, 0.1705, 0.9985], ["Ga", 0.498, 0.4969, 0.0002], ["Ga", 0.6657, 0.8385, 0.9999], ["Ga", 0.4991, 0.0014, 0.0003], ["Ga", 0.6648, 0.3328, 0.0012], ["Ga", 0.8307, 0.6681, 0.0], ["Ga", 0.8318, 0.1687, 0.0005], ["N", 0.1684, 0.6692, 0.0142], ["N", 0.3303, 0.002, 0.0145], ["N", 0.1657, 0.1667, 0.0139], ["N", 0.3334, 0.5011, 0.0141], ["N", 0.5006, 0.835, 0.0151], ["N", 0.4991, 0.3334, 0.0151], ["N", 0.6638, 0.6688, 0.0135], ["N", 0.8331, 0.002, 0.0138], ["N", 0.6654, 0.167, 0.015], ["N", 0.8334, 0.503, 0.0142], ["N", 0.9951, 0.8352, 0.0144], ["N", 0.9987, 0.3335, 0.0151], ["Ga", 0.1673, 0.6673, 0.0586], ["Ga", 0.3334, 0.0012, 0.0583], ["Ga", 0.1665, 0.166, 0.0579], ["Ga", 0.3336, 0.5002, 0.0583], ["Ga", 0.5002, 0.8336, 0.0587], ["Ga", 0.4995, 0.3331, 0.0587], ["Ga", 0.6664, 0.6673, 0.0581], ["Ga", 0.8337, 0.0001, 0.058], ["Ga", 0.6667, 0.1665, 0.0587], ["Ga", 0.8333, 0.5007, 0.0585], ["Ga", 0.9993, 0.8342, 0.0584], ["Ga", 0.9999, 0.3328, 0.0588], ["N", 0.0, 0.5, 0.0729], ["N", 0.1667, 0.8333, 0.0729], ["N", 0.0, 0.0, 0.0729], ["N", 0.1667, 0.3333, 0.0729], ["N", 0.3333, 0.6667, 0.0729], ["N", 0.3333, 0.1667, 0.0729], ["N", 0.5, 0.5, 0.0729], ["N", 0.6667, 0.8333, 0.0729], ["N", 0.5, 0.0, 0.0729], ["N", 0.6667, 0.3333, 0.0729], ["N", 0.8333, 0.6667, 0.0729], ["N", 0.8333, 0.1667, 0.0729], ["Ga", 0.0, 0.5, 0.117], ["Ga", 0.1667, 0.8333, 0.117], ["Ga", 0.0, 0.0, 0.117], ["Ga", 0.1667, 0.3333, 0.117], ["Ga", 0.3333, 0.6667, 0.117], ["Ga", 0.3333, 0.1667, 0.117], ["Ga", 0.5, 0.5, 0.117], ["Ga", 0.6667, 0.8333, 0.117], ["Ga", 0.5, 0.0, 0.117], ["Ga", 0.6667, 0.3333, 0.117], ["Ga", 0.8333, 0.6667, 0.117], ["Ga", 0.8333, 0.1667, 0.117], ["N", 0.1667, 0.6667, 0.1314], ["N", 0.3333, 1.0, 0.1314], ["N", 0.1667, 0.1667, 0.1314], ["N", 0.3333, 0.5, 0.1314], ["N", 0.5, 0.8333, 0.1314], ["N", 0.5, 0.3333, 0.1314], ["N", 0.6667, 0.6667, 0.1314], ["N", 0.8333, 1.0, 0.1314], ["N", 0.6667, 0.1667, 0.1314], ["N", 0.8333, 0.5, 0.1314], ["N", 0.0, 0.8333, 0.1314], ["N", 1.0, 0.3333, 0.1314], ["Ga", 0.1667, 0.6667, 0.1754], ["Ga", 0.3333, 1.0, 0.1754], ["Ga", 0.1667, 0.1667, 0.1754], ["Ga", 0.3333, 0.5, 0.1754], ["Ga", 0.5, 0.8333, 0.1754], ["Ga", 0.5, 0.3333, 0.1754], ["Ga", 0.6667, 0.6667, 0.1754], ["Ga", 0.8333, 1.0, 0.1754], ["Ga", 0.6667, 0.1667, 0.1754], ["Ga", 0.8333, 0.5, 0.1754], ["Ga", 0.0, 0.8333, 0.1754], ["Ga", 1.0, 0.3333, 0.1754], ["N", 0.0, 0.5, 0.1899], ["N", 0.1667, 0.8333, 0.1899], ["N", 0.0, 0.0, 0.1899], ["N", 0.1667, 0.3333, 0.1899], ["N", 0.3333, 0.6667, 0.1899], ["N", 0.3333, 0.1667, 0.1899], ["N", 0.5, 0.5, 0.1899], ["N", 0.6667, 0.8333, 0.1899], ["N", 0.5, 0.0, 0.1899], ["N", 0.6667, 0.3333, 0.1899], ["N", 0.8333, 0.6667, 0.1899], ["N", 0.8333, 0.1667, 0.1899], ["Ga", 0.0, 0.5, 0.2339], ["Ga", 0.1667, 0.8333, 0.2339], ["Ga", 0.0, 0.0, 0.2339], ["Ga", 0.1667, 0.3333, 0.2339], ["Ga", 0.3333, 0.6667, 0.2339], ["Ga", 0.3333, 0.1667, 0.2339], ["Ga", 0.5, 0.5, 0.2339], ["Ga", 0.6667, 0.8333, 0.2339], ["Ga", 0.5, 0.0, 0.2339], ["Ga", 0.6667, 0.3333, 0.2339], ["Ga", 0.8333, 0.6667, 0.2339], ["Ga", 0.8333, 0.1667, 0.2339], ["N", 0.1667, 0.6667, 0.2483], ["N", 0.3333, 1.0, 0.2483], ["N", 0.1667, 0.1667, 0.2483], ["N", 0.3333, 0.5, 0.2483], ["N", 0.5, 0.8333, 0.2483], ["N", 0.5, 0.3333, 0.2483], ["N", 0.6667, 0.6667, 0.2483], ["N", 0.8333, 1.0, 0.2483], ["N", 0.6667, 0.1667, 0.2483], ["N", 0.8333, 0.5, 0.2483], ["N", 0.0, 0.8333, 0.2483], ["N", 1.0, 0.3333, 0.2483], ["H", 0.3333, 1.0, 0.2713], ["H", 0.1667, 0.1667, 0.2713], ["H", 0.3333, 0.5, 0.2713], ["H", 0.5, 0.8333, 0.2713], ["H", 0.6667, 0.6667, 0.2713], ["H", 0.6667, 0.1667, 0.2713], ["H", 0.8333, 0.5, 0.2713], ["H", 0.0, 0.8333, 0.2713], ["H", 1.0, 0.3333, 0.2713], ["Hf", 0.4129, 0.4733, 0.8784], ["O", 0.3943, 0.8781, 0.7923], ["Sc", 0.664, 0.1702, 0.6974], ["Sc", 0.192, 0.6864, 0.7505], ["O", 0.41, 0.3421, 0.8414], ["O", 0.5316, 0.3613, 0.7786], ["Hf", 0.5126, 0.3476, 0.6947], ["Hf", 0.666, 0.1966, 0.8769], ["Hf", 0.1223, 0.3468, 0.7654], ["O", 0.0186, 0.2091, 0.7249], ["O", 0.1392, 0.842, 0.9596], ["O", 0.6421, 0.2063, 0.7907], ["O", 0.3596, 0.6782, 0.6735], ["N", 0.1946, 0.0437, 0.7296], ["Sc", 0.6942, 0.6808, 0.7019], ["N", 0.9918, 0.0089, 0.9542], ["Sc", 0.2473, 0.9195, 0.8092], ["O", 0.4812, 0.0798, 0.8428], ["O", 0.6527, 0.3216, 0.6707], ["O", 0.5206, 0.4917, 0.9583], ["O", 0.1746, 0.8506, 0.6737], ["O", 0.0097, 0.5144, 0.672], ["O", 0.1674, 0.3536, 0.6737], ["O", 0.9404, 0.6735, 0.8937], ["O", 0.0683, 0.2017, 0.8451], ["O", 0.9229, 0.6402, 0.8368], ["Sc", 0.3416, 0.2148, 0.756], ["N", 0.237, 0.7868, 0.8443], ["Hf", 0.8405, 0.0345, 0.9296], ["O", 0.1679, 0.4892, 0.7279], ["O", 0.0011, 0.033, 0.6732], ["Sc", 0.0119, 0.0026, 0.87], ["O", 0.477, 0.132, 0.9015], ["Sc", 0.2246, 0.2112, 0.819], ["O", 0.5501, 0.839, 0.837], ["Sc", 0.182, 0.5115, 0.938], ["Hf", 0.4731, 0.8384, 0.9293], ["O", 0.8461, 0.4758, 0.7813], ["Hf", 0.5887, 0.0135, 0.8089], ["O", 0.0078, 0.447, 0.8466], ["Sc", 0.8458, 0.3514, 0.8162], ["O", 0.5043, 0.6855, 0.9035], ["O", 0.8516, 0.2364, 0.8986], ["Hf", 0.8357, 0.0125, 0.6997], ["N", 0.6955, 0.3647, 0.8466], ["Hf", 0.9795, 0.8368, 0.9316], ["O", 0.3477, 0.6682, 0.9578], ["O", 0.0203, 0.653, 0.7321], ["O", 0.1765, 0.0156, 0.844], ["Hf", 0.0214, 0.9574, 0.7582], ["N", 0.4749, 0.9765, 0.9589], ["O", 0.5078, 0.5148, 0.673], ["Hf", 0.7514, 0.548, 0.8716], ["Hf", 0.5267, 0.329, 0.9285], ["Hf", 0.647, 0.6658, 0.9342], ["N", 0.3152, 0.8446, 0.9064], ["Hf", 0.685, 0.3609, 0.7511], ["O", 0.502, 0.6644, 0.7245], ["Hf", 0.3191, 0.9907, 0.9407], ["O", 0.673, 0.3343, 0.9597], ["O", 0.0164, 0.1413, 0.9014], ["N", 0.3455, 0.1815, 0.9554], ["O", 0.3082, 0.3758, 0.7799], ["O", 0.3402, 0.8411, 0.7242], ["Hf", 0.0432, 0.3289, 0.878], ["Hf", 0.5041, 0.8335, 0.7024], ["Hf", 0.8999, 0.6688, 0.7944], ["O", 0.2242, 0.4108, 0.9017], ["O", 0.1545, 0.9764, 0.9035], ["Hf", 0.0716, 0.6344, 0.8684], ["O", 0.6661, 0.0085, 0.721], ["Sc", 0.1702, 0.1778, 0.6964], ["O", 0.3164, 0.5389, 0.8483], ["O", 0.0972, 0.8192, 0.7784], ["O", 0.7199, 0.3689, 0.9038], ["Sc", 0.5146, 0.5345, 0.7639], ["O", 0.1986, 0.5683, 0.7855], ["N", 0.8429, 0.1849, 0.6748], ["O", 0.0622, 0.5048, 0.9019], ["O", 0.1677, 0.3423, 0.959], ["O", 0.8347, 0.6738, 0.6732], ["N", 0.648, 0.4988, 0.727], ["Sc", 0.0052, 0.6796, 0.6906], ["O", 0.7603, 0.1521, 0.8385], ["Sc", 0.1925, 0.211, 0.9313], ["O", 0.6604, 0.845, 0.956], ["Sc", 0.8414, 0.3508, 0.9372], ["O", 0.4929, 0.9958, 0.6748], ["Hf", 0.3091, 0.9696, 0.8742], ["O", 0.3413, 0.3478, 0.721], ["N", 0.6012, 0.5155, 0.9018], ["Hf", 0.3438, 0.6806, 0.8183], ["O", 0.4948, 0.6715, 0.7916], ["O", 0.8356, 0.9366, 0.8449], ["N", 0.0814, 0.1371, 0.7812], ["O", 0.9554, 0.2864, 0.7911], ["O", 0.8217, 0.6843, 0.9572], ["Hf", 0.9869, 0.3552, 0.6995], ["Hf", 0.5246, 0.2728, 0.8193], ["O", 0.6485, 0.977, 0.9018], ["Sc", 0.911, 0.0993, 0.811], ["N", 0.6781, 0.8452, 0.6766], ["Hf", 0.3249, 0.0079, 0.7025], ["O", 0.3574, 0.2921, 0.9016], ["O", 0.009, 0.4918, 0.9598], ["O", 0.8959, 0.856, 0.795], ["O", 0.8291, 0.1747, 0.9581], ["N", 0.3338, 0.1684, 0.6742], ["O", 0.6996, 0.6226, 0.7876], ["N", 0.8227, 0.8478, 0.906], ["N", 0.5058, 0.1938, 0.7254], ["O", 0.8192, 0.3278, 0.7239], ["Hf", 0.6892, 0.7774, 0.811], ["O", 0.6579, 0.6543, 0.8499], ["Sc", 0.3344, 0.512, 0.6983], ["Sc", 0.6662, 0.8335, 0.8751], ["O", 0.8597, 0.8751, 0.7282], ["O", 0.7244, 0.9674, 0.7905], ["O", 0.3334, 0.1251, 0.7969]]}, "structure_after_r2scan": {"lattice_angstrom": [[9.567, 5.524, 0.0], [-9.567, 5.524, 0.0], [0.0, 0.0, 44.409]], "sites_fractional": [["Ga", 0.0012, 0.4996, 0.63], ["Ga", 0.1694, 0.8369, 0.6315], ["Ga", 0.9992, 0.0015, 0.6316], ["Ga", 0.1661, 0.3338, 0.6311], ["Ga", 0.3354, 0.6679, 0.6321], ["Ga", 0.3334, 0.1655, 0.6323], ["Ga", 0.5011, 0.5019, 0.6308], ["Ga", 0.6683, 0.8334, 0.634], ["Ga", 0.4993, 0.9979, 0.6317], ["Ga", 0.667, 0.3318, 0.6299], ["Ga", 0.8314, 0.667, 0.6314], ["Ga", 0.8345, 0.1662, 0.6326], ["N", 0.169, 0.6687, 0.6176], ["N", 0.3351, 0.0004, 0.6171], ["N", 0.1673, 0.1677, 0.6174], ["N", 0.3333, 0.5005, 0.6174], ["N", 0.5018, 0.8332, 0.6178], ["N", 0.4997, 0.3342, 0.617], ["N", 0.6668, 0.6679, 0.6173], ["N", 0.8323, 0.9993, 0.6173], ["N", 0.6664, 0.1639, 0.6172], ["N", 0.8341, 0.5009, 0.6171], ["N", 0.0005, 0.8343, 0.6179], ["N", 0.0003, 0.3332, 0.6168], ["Ga", 0.1677, 0.6675, 0.5735], ["Ga", 0.334, 0.0004, 0.5733], ["Ga", 0.1668, 0.1669, 0.5735], ["Ga", 0.3333, 0.5002, 0.5734], ["Ga", 0.5009, 0.8336, 0.5738], ["Ga", 0.4995, 0.3334, 0.5733], ["Ga", 0.6668, 0.6676, 0.5734], ["Ga", 0.8328, 0.9997, 0.5737], ["Ga", 0.6667, 0.1658, 0.5734], ["Ga", 0.8334, 0.5005, 0.5731], ["Ga", 0.0002, 0.8339, 0.5736], ["Ga", 0.9998, 0.3328, 0.5731], ["N", 0.0, 0.5, 0.5589], ["N", 0.1667, 0.8333, 0.5589], ["N", 0.0, 0.0, 0.5589], ["N", 0.1667, 0.3333, 0.5589], ["N", 0.3333, 0.6667, 0.5589], ["N", 0.3333, 0.1667, 0.5589], ["N", 0.5, 0.5, 0.5589], ["N", 0.6667, 0.8333, 0.5589], ["N", 0.5, 0.0, 0.5589], ["N", 0.6667, 0.3333, 0.5589], ["N", 0.8333, 0.6667, 0.5589], ["N", 0.8333, 0.1667, 0.5589], ["Ga", 0.0, 0.5, 0.5148], ["Ga", 0.1667, 0.8333, 0.5148], ["Ga", 0.0, 0.0, 0.5148], ["Ga", 0.1667, 0.3333, 0.5148], ["Ga", 0.3333, 0.6667, 0.5148], ["Ga", 0.3333, 0.1667, 0.5148], ["Ga", 0.5, 0.5, 0.5148], ["Ga", 0.6667, 0.8333, 0.5148], ["Ga", 0.5, 0.0, 0.5148], ["Ga", 0.6667, 0.3333, 0.5148], ["Ga", 0.8333, 0.6667, 0.5148], ["Ga", 0.8333, 0.1667, 0.5148], ["N", 0.1667, 0.6667, 0.5004], ["N", 0.3333, 1.0, 0.5004], ["N", 0.1667, 0.1667, 0.5004], ["N", 0.3333, 0.5, 0.5004], ["N", 0.5, 0.8333, 0.5004], ["N", 0.5, 0.3333, 0.5004], ["N", 0.6667, 0.6667, 0.5004], ["N", 0.8333, 1.0, 0.5004], ["N", 0.6667, 0.1667, 0.5004], ["N", 0.8333, 0.5, 0.5004], ["N", 0.0, 0.8333, 0.5004], ["N", 1.0, 0.3333, 0.5004], ["Ga", 0.1667, 0.6667, 0.4563], ["Ga", 0.3333, 1.0, 0.4563], ["Ga", 0.1667, 0.1667, 0.4563], ["Ga", 0.3333, 0.5, 0.4563], ["Ga", 0.5, 0.8333, 0.4563], ["Ga", 0.5, 0.3333, 0.4563], ["Ga", 0.6667, 0.6667, 0.4563], ["Ga", 0.8333, 1.0, 0.4563], ["Ga", 0.6667, 0.1667, 0.4563], ["Ga", 0.8333, 0.5, 0.4563], ["Ga", 0.0, 0.8333, 0.4563], ["Ga", 1.0, 0.3333, 0.4563], ["N", 0.0, 0.5, 0.4419], ["N", 0.1667, 0.8333, 0.4419], ["N", 0.0, 0.0, 0.4419], ["N", 0.1667, 0.3333, 0.4419], ["N", 0.3333, 0.6667, 0.4419], ["N", 0.3333, 0.1667, 0.4419], ["N", 0.5, 0.5, 0.4419], ["N", 0.6667, 0.8333, 0.4419], ["N", 0.5, 0.0, 0.4419], ["N", 0.6667, 0.3333, 0.4419], ["N", 0.8333, 0.6667, 0.4419], ["N", 0.8333, 0.1667, 0.4419], ["Ga", 0.0, 0.5, 0.3979], ["Ga", 0.1667, 0.8333, 0.3979], ["Ga", 0.0, 0.0, 0.3979], ["Ga", 0.1667, 0.3333, 0.3979], ["Ga", 0.3333, 0.6667, 0.3979], ["Ga", 0.3333, 0.1667, 0.3979], ["Ga", 0.5, 0.5, 0.3979], ["Ga", 0.6667, 0.8333, 0.3979], ["Ga", 0.5, 0.0, 0.3979], ["Ga", 0.6667, 0.3333, 0.3979], ["Ga", 0.8333, 0.6667, 0.3979], ["Ga", 0.8333, 0.1667, 0.3979], ["N", 0.1667, 0.6667, 0.3835], ["N", 0.3333, 1.0, 0.3835], ["N", 0.1667, 0.1667, 0.3835], ["N", 0.3333, 0.5, 0.3835], ["N", 0.5, 0.8333, 0.3835], ["N", 0.5, 0.3333, 0.3835], ["N", 0.6667, 0.6667, 0.3835], ["N", 0.8333, 1.0, 0.3835], ["N", 0.6667, 0.1667, 0.3835], ["N", 0.8333, 0.5, 0.3835], ["N", 0.0, 0.8333, 0.3835], ["N", 1.0, 0.3333, 0.3835], ["H", 0.3333, 1.0, 0.3605], ["H", 0.1667, 0.1667, 0.3605], ["H", 0.3333, 0.5, 0.3605], ["H", 0.5, 0.8333, 0.3605], ["H", 0.6667, 0.6667, 0.3605], ["H", 0.6667, 0.1667, 0.3605], ["H", 0.8333, 0.5, 0.3605], ["H", 0.0, 0.8333, 0.3605], ["H", 1.0, 0.3333, 0.3605], ["Ga", 0.0016, 0.4996, 0.0012], ["Ga", 0.162, 0.8322, 0.002], ["Ga", 0.0001, 0.002, 0.997], ["Ga", 0.1653, 0.3315, 0.0009], ["Ga", 0.3377, 0.6685, 0.0004], ["Ga", 0.3348, 0.1688, 0.9987], ["Ga", 0.4991, 0.4952, 0.0003], ["Ga", 0.6663, 0.8366, 0.9995], ["Ga", 0.4994, 0.9991, 0.9999], ["Ga", 0.6664, 0.3318, 0.0009], ["Ga", 0.8316, 0.6668, 0.0002], ["Ga", 0.8325, 0.1671, 0.0002], ["N", 0.1691, 0.6675, 0.0142], ["N", 0.3312, 0.9999, 0.0146], ["N", 0.1663, 0.1652, 0.014], ["N", 0.3342, 0.4994, 0.0143], ["N", 0.5013, 0.8331, 0.015], ["N", 0.5009, 0.3321, 0.0151], ["N", 0.6647, 0.6676, 0.0136], ["N", 0.8334, 0.0005, 0.0136], ["N", 0.6661, 0.1655, 0.0148], ["N", 0.8345, 0.5018, 0.0141], ["N", 0.9956, 0.834, 0.0145], ["N", 0.9991, 0.3319, 0.0152], ["Ga", 0.1674, 0.667, 0.0585], ["Ga", 0.3335, 0.0009, 0.0582], ["Ga", 0.1665, 0.1658, 0.0578], ["Ga", 0.3336, 0.4999, 0.0583], ["Ga", 0.5005, 0.8336, 0.0586], ["Ga", 0.4996, 0.3327, 0.0586], ["Ga", 0.6663, 0.6672, 0.058], ["Ga", 0.8338, 0.0001, 0.0578], ["Ga", 0.6666, 0.1663, 0.0584], ["Ga", 0.8334, 0.5005, 0.0584], ["Ga", 0.9991, 0.8341, 0.0583], ["Ga", 0.9998, 0.3327, 0.0587], ["N", 0.0, 0.5, 0.0729], ["N", 0.1667, 0.8333, 0.0729], ["N", 0.0, 0.0, 0.0729], ["N", 0.1667, 0.3333, 0.0729], ["N", 0.3333, 0.6667, 0.0729], ["N", 0.3333, 0.1667, 0.0729], ["N", 0.5, 0.5, 0.0729], ["N", 0.6667, 0.8333, 0.0729], ["N", 0.5, 0.0, 0.0729], ["N", 0.6667, 0.3333, 0.0729], ["N", 0.8333, 0.6667, 0.0729], ["N", 0.8333, 0.1667, 0.0729], ["Ga", 0.0, 0.5, 0.117], ["Ga", 0.1667, 0.8333, 0.117], ["Ga", 0.0, 0.0, 0.117], ["Ga", 0.1667, 0.3333, 0.117], ["Ga", 0.3333, 0.6667, 0.117], ["Ga", 0.3333, 0.1667, 0.117], ["Ga", 0.5, 0.5, 0.117], ["Ga", 0.6667, 0.8333, 0.117], ["Ga", 0.5, 0.0, 0.117], ["Ga", 0.6667, 0.3333, 0.117], ["Ga", 0.8333, 0.6667, 0.117], ["Ga", 0.8333, 0.1667, 0.117], ["N", 0.1667, 0.6667, 0.1314], ["N", 0.3333, 1.0, 0.1314], ["N", 0.1667, 0.1667, 0.1314], ["N", 0.3333, 0.5, 0.1314], ["N", 0.5, 0.8333, 0.1314], ["N", 0.5, 0.3333, 0.1314], ["N", 0.6667, 0.6667, 0.1314], ["N", 0.8333, 1.0, 0.1314], ["N", 0.6667, 0.1667, 0.1314], ["N", 0.8333, 0.5, 0.1314], ["N", 0.0, 0.8333, 0.1314], ["N", 1.0, 0.3333, 0.1314], ["Ga", 0.1667, 0.6667, 0.1754], ["Ga", 0.3333, 1.0, 0.1754], ["Ga", 0.1667, 0.1667, 0.1754], ["Ga", 0.3333, 0.5, 0.1754], ["Ga", 0.5, 0.8333, 0.1754], ["Ga", 0.5, 0.3333, 0.1754], ["Ga", 0.6667, 0.6667, 0.1754], ["Ga", 0.8333, 1.0, 0.1754], ["Ga", 0.6667, 0.1667, 0.1754], ["Ga", 0.8333, 0.5, 0.1754], ["Ga", 0.0, 0.8333, 0.1754], ["Ga", 1.0, 0.3333, 0.1754], ["N", 0.0, 0.5, 0.1899], ["N", 0.1667, 0.8333, 0.1899], ["N", 0.0, 0.0, 0.1899], ["N", 0.1667, 0.3333, 0.1899], ["N", 0.3333, 0.6667, 0.1899], ["N", 0.3333, 0.1667, 0.1899], ["N", 0.5, 0.5, 0.1899], ["N", 0.6667, 0.8333, 0.1899], ["N", 0.5, 0.0, 0.1899], ["N", 0.6667, 0.3333, 0.1899], ["N", 0.8333, 0.6667, 0.1899], ["N", 0.8333, 0.1667, 0.1899], ["Ga", 0.0, 0.5, 0.2339], ["Ga", 0.1667, 0.8333, 0.2339], ["Ga", 0.0, 0.0, 0.2339], ["Ga", 0.1667, 0.3333, 0.2339], ["Ga", 0.3333, 0.6667, 0.2339], ["Ga", 0.3333, 0.1667, 0.2339], ["Ga", 0.5, 0.5, 0.2339], ["Ga", 0.6667, 0.8333, 0.2339], ["Ga", 0.5, 0.0, 0.2339], ["Ga", 0.6667, 0.3333, 0.2339], ["Ga", 0.8333, 0.6667, 0.2339], ["Ga", 0.8333, 0.1667, 0.2339], ["N", 0.1667, 0.6667, 0.2483], ["N", 0.3333, 1.0, 0.2483], ["N", 0.1667, 0.1667, 0.2483], ["N", 0.3333, 0.5, 0.2483], ["N", 0.5, 0.8333, 0.2483], ["N", 0.5, 0.3333, 0.2483], ["N", 0.6667, 0.6667, 0.2483], ["N", 0.8333, 1.0, 0.2483], ["N", 0.6667, 0.1667, 0.2483], ["N", 0.8333, 0.5, 0.2483], ["N", 0.0, 0.8333, 0.2483], ["N", 1.0, 0.3333, 0.2483], ["H", 0.3333, 1.0, 0.2713], ["H", 0.1667, 0.1667, 0.2713], ["H", 0.3333, 0.5, 0.2713], ["H", 0.5, 0.8333, 0.2713], ["H", 0.6667, 0.6667, 0.2713], ["H", 0.6667, 0.1667, 0.2713], ["H", 0.8333, 0.5, 0.2713], ["H", 0.0, 0.8333, 0.2713], ["H", 1.0, 0.3333, 0.2713], ["Hf", 0.4152, 0.4629, 0.8782], ["O", 0.3868, 0.8596, 0.7928], ["Sc", 0.6596, 0.1576, 0.6974], ["Sc", 0.1893, 0.6712, 0.7509], ["O", 0.407, 0.3282, 0.8416], ["O", 0.5259, 0.3448, 0.7786], ["Hf", 0.5072, 0.3349, 0.6951], ["Hf", 0.6638, 0.1801, 0.8771], ["Hf", 0.1169, 0.3292, 0.7652], ["O", 0.0141, 0.1956, 0.7245], ["O", 0.1397, 0.8392, 0.9602], ["O", 0.6369, 0.19, 0.791], ["O", 0.3561, 0.6663, 0.6737], ["N", 0.1895, 0.0283, 0.7294], ["Sc", 0.6901, 0.6682, 0.7025], ["N", 0.9938, 0.0061, 0.954], ["Sc", 0.2408, 0.9038, 0.8093], ["O", 0.4777, 0.0646, 0.8431], ["O", 0.648, 0.3109, 0.671], ["O", 0.5238, 0.4874, 0.9589], ["O", 0.17, 0.8374, 0.6737], ["O", 0.0057, 0.5031, 0.6721], ["O", 0.1648, 0.3429, 0.6738], ["O", 0.9353, 0.6585, 0.8939], ["O", 0.0631, 0.1861, 0.8446], ["O", 0.9169, 0.6266, 0.8366], ["Sc", 0.3358, 0.1976, 0.7562], ["N", 0.2318, 0.7711, 0.8447], ["Hf", 0.842, 0.0316, 0.9285], ["O", 0.1642, 0.4762, 0.7282], ["O", 0.9971, 0.0225, 0.673], ["Sc", 0.0093, 0.9908, 0.87], ["O", 0.4741, 0.1199, 0.9017], ["Sc", 0.2218, 0.1991, 0.819], ["O", 0.5436, 0.8222, 0.8372], ["Sc", 0.1841, 0.506, 0.9376], ["Hf", 0.4729, 0.8304, 0.9291], ["O", 0.8422, 0.4596, 0.7816], ["Hf", 0.5821, 0.996, 0.8091], ["O", 0.0019, 0.4311, 0.8464], ["Sc", 0.8404, 0.3322, 0.8158], ["O", 0.5052, 0.6771, 0.9038], ["O", 0.853, 0.2233, 0.8986], ["Hf", 0.8317, 0.0006, 0.6997], ["N", 0.6921, 0.3489, 0.8464], ["Hf", 0.9807, 0.8322, 0.9317], ["O", 0.3494, 0.6611, 0.9582], ["O", 0.0175, 0.6371, 0.732], ["O", 0.1719, 0.0005, 0.8441], ["Hf", 0.0156, 0.9388, 0.7579], ["N", 0.4748, 0.97, 0.9587], ["O", 0.5037, 0.5027, 0.6735], ["Hf", 0.7473, 0.5327, 0.8714], ["Hf", 0.5292, 0.3195, 0.9281], ["Hf", 0.6477, 0.6581, 0.9343], ["N", 0.3122, 0.8326, 0.9072], ["Hf", 0.6806, 0.3461, 0.7513], ["O", 0.4973, 0.6525, 0.7247], ["Hf", 0.3192, 0.9854, 0.9405], ["O", 0.6789, 0.332, 0.9595], ["O", 0.02, 0.1343, 0.9012], ["N", 0.347, 0.1762, 0.9558], ["O", 0.3011, 0.3586, 0.7812], ["O", 0.3357, 0.8276, 0.7244], ["Hf", 0.0469, 0.3193, 0.8775], ["Hf", 0.5004, 0.8209, 0.7026], ["Hf", 0.8935, 0.6516, 0.7941], ["O", 0.2264, 0.4028, 0.9021], ["O", 0.1547, 0.9672, 0.9038], ["Hf", 0.064, 0.6182, 0.8679], ["O", 0.6626, 0.9957, 0.7209], ["Sc", 0.1658, 0.1658, 0.6964], ["O", 0.3053, 0.52, 0.8488], ["O", 0.0906, 0.8021, 0.7786], ["O", 0.7178, 0.3546, 0.9031], ["Sc", 0.5071, 0.5163, 0.7644], ["O", 0.1917, 0.5516, 0.7861], ["N", 0.8396, 0.1746, 0.675], ["O", 0.0565, 0.49, 0.902], ["O", 0.1699, 0.3385, 0.9593], ["O", 0.8305, 0.663, 0.6733], ["N", 0.6447, 0.4865, 0.7275], ["Sc", 0.0006, 0.6677, 0.6908], ["O", 0.7542, 0.1336, 0.8385], ["Sc", 0.1941, 0.2059, 0.9317], ["O", 0.6611, 0.8399, 0.956], ["Sc", 0.8462, 0.3469, 0.9361], ["O", 0.4896, 0.9842, 0.6747], ["Hf", 0.3053, 0.9547, 0.8742], ["O", 0.3371, 0.3358, 0.7219], ["N", 0.6027, 0.5058, 0.9027], ["Hf", 0.3371, 0.6634, 0.8187], ["O", 0.4877, 0.6527, 0.7922], ["O", 0.8324, 0.9199, 0.8447], ["N", 0.0765, 0.1187, 0.7809], ["O", 0.9511, 0.2677, 0.7909], ["O", 0.824, 0.6812, 0.9575], ["Hf", 0.983, 0.3448, 0.6998], ["Hf", 0.5201, 0.2564, 0.8194], ["O", 0.6463, 0.9694, 0.9011], ["Sc", 0.9054, 0.0797, 0.8103], ["N", 0.674, 0.833, 0.6767], ["Hf", 0.3204, 0.9932, 0.7026], ["O", 0.3592, 0.2836, 0.9018], ["O", 0.0118, 0.4867, 0.9599], ["O", 0.8872, 0.8384, 0.7943], ["O", 0.8322, 0.1709, 0.958], ["N", 0.3291, 0.1565, 0.6746], ["O", 0.6917, 0.6023, 0.7889], ["N", 0.824, 0.8433, 0.906], ["N", 0.5015, 0.1799, 0.7256], ["O", 0.8153, 0.3144, 0.7241], ["Hf", 0.6818, 0.7589, 0.8113], ["O", 0.646, 0.637, 0.8511], ["Sc", 0.3302, 0.4999, 0.6988], ["Sc", 0.6638, 0.8237, 0.8748], ["O", 0.8551, 0.8601, 0.7276], ["O", 0.7162, 0.9485, 0.7908], ["O", 0.329, 0.1098, 0.7973]]}, "definitions": "The barrier for holes is the channel's valence edge less the insulator's, and that for electrons is the insulator's conduction edge less the channel's. By our own rule, the glass's valence edge passes over one filled level for every 20 anions, which in oxides usually puts it 0.2 to 0.7 eV under the highest, and with nitrogen can put it further. Its conduction edge passes over up to as many empty levels that are spread over fewer than ten atoms.", "run_times": ["r²SCAN and HSE06 on the channel's crystal (4 atoms): 11 s on 16 vCPUs (Intel Xeon).", "melt, quench and vibrations of the glass with PET-MAD, 6 runs (105 atoms): 1,985 to 2,296 s each on 4 vCPUs (AMD EPYC).", "r²SCAN relaxation of the glass in the DFT code, 6 runs (105 atoms): 165 to 854 s each on 16 vCPUs (AMD EPYC, Intel Xeon).", "levels of the glass in the DFT code, once with HSE06 and twice with dielectric-dependent PBE0, 6 runs (105 atoms): 443 to 799 s each on 16 vCPUs (AMD EPYC, Intel Xeon).", "melt and quench of the insulator on the channel with PET-MAD, 10 runs (287 atoms): 928 to 1,371 s each on 16 vCPUs (AMD EPYC, Intel Xeon).", "r²SCAN relaxation of the stack in the DFT code, 10 runs (377 atoms): 457 to 1,034 s each on 16 vCPUs (AMD EPYC, Intel Xeon)."]}